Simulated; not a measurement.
{"formula": "TmNiSb", "space_group": "F-43m", "property": "Pockels effect", "method": {"name": "r²SCAN perturbation theory for χ⁽²⁾, the Raman tensors, the Born charges and the vibrations at Γ, in a clamped cell at 0 K and at low optical frequency", "program": "Our DFT code, with our own scripts for combining those by Veithen, Gonze and Ghosez's formula", "known_error": "In our tests on three crystals whose gaps in r²SCAN are under 1.5 eV, CdSe's r was 0.9 times the measured one, GaAs's 1.4 times, and CuCl's had the wrong sign."}, "notes": ["r is in Voigt's notation, with x, y and z along a, b and c. Symmetry gives the entries that aren't listed, and all change sign in the inverted crystal.", "Each largest value is over all polarisations of the light and directions of the field. The field's sense, which isn't given, is the one that makes r positive, and its parts' signs follow that.", "A field E changes the refractive index n by −n³rE/2.", "A direction in square brackets is a lattice vector's.", "The tests that give the known error had no compound of Tm.", "The values leave out spin–orbit coupling.", "The remaining notes are on the crystal's structure and ground state.", "Tm is calculated as trivalent, with its 4f electrons held in the core, so their moment and levels are left out. Its PAW file is pslibrary's, regenerated with an added f projector that was set by agreement with VASP.", "Tm's empty 4f level may really lie below the conduction band, and narrow the gap.", "The ground state's values with spin–orbit coupling are our DFT code's without it, plus the changes that VASP finds in r²SCAN, since our DFT code can't add it with our PAW files that hold 4f electrons in the core."], "caution": "The crystal's structure or ground state is in some doubt; see the notes after the results.", "values": {"largest_r_pm_per_V": 2.58, "largest_n3r_pm_per_V": 173, "largest_n3r_over_the_permittivity_along_the_field_pm_per_V": 8.89, "of_the_largest_r": {"light_polarised": "along [111]", "field": "along [111]", "electrons_part_pm_per_V": 3.42, "ions_part_pm_per_V": -0.84, "clamped_permittivity_along_the_field": 19.5, "vibrations_that_give_most": [{"frequency_cm-1": 182, "part_pm_per_V": -0.96, "kinetic_energy": "83% on Ni and 11% on Sb"}, {"frequency_cm-1": 162, "part_pm_per_V": 0.12, "kinetic_energy": "54% on Sb and 45% on Tm"}]}, "r_pm_per_V": {"r41": 2.24}, "electrons_parts_pm_per_V": {"r41": 2.96}, "ions_parts_pm_per_V": {"r41": -0.73}, "refractive_index": 4.064}, "structure": {"cell": {"a": 6.247}, "sites": [["Tm", "4a", 0, 0, 0], ["Ni", "4c", 0.25, 0.25, 0.25], ["Sb", "4b", 0.5, 0.5, 0.5]], "relaxed_in": "r²SCAN", "starting_structure": "a measured one from the Crystallography Open Database"}, "ground_state": {"method": "r²SCAN", "program": "our DFT code", "energy_above_hull_meV_per_atom": 0, "magnetic_order_without_4f_moments": "none"}, "notes_on_the_results": {"notes": ["The electrons' response keeps r²SCAN's own gap, which is about 0.4 eV on its k-mesh, though a mesh can miss the band edges. The cell is clamped, as above its acoustic resonances, so the part that a piezoelectric strain adds is left out.", "The product n³r is largest for about the same light and field as r.", "The ratio of n³r to the clamped permittivity along the field is largest for about the same light and field as r.", "The remaining notes are on the crystal's structure and ground state.", "Without spin–orbit coupling, a narrow gap in r²SCAN of a compound of Sb, Te, Hg or Tl can be too wide as well as too narrow."]}, "run_times": {"this_property": ["Our DFT code, r²SCAN DFPT Raman tensors and χ⁽²⁾ with their ground state (3 atoms, 5×5×5 k-mesh, 8×8×8 non-uniform k-mesh for the field's response in a reduced basis): 1.8 min on 16 vCPUs (AMD EPYC).", "Our DFT code, r²SCAN DFPT Γ-point phonons, permittivity and Born charges with their ground state (3 atoms, 7×7×7 k-mesh, 10×10×10 non-uniform k-mesh for the field's response in a reduced basis): 1.8 min on 4 vCPUs (AMD EPYC).", "Together these used 36 vCPU-minutes."]}}